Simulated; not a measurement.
{"material": "MnZn₃ on AlN(0001)", "family": "contacts to nitride semiconductors", "design": {"semiconductor": "AlN", "face": "(0001)", "contact": "MnZn3"}, "name": "MnZn₃ on AlN(0001)", "semiconductor": "AlN", "semiconductor_face": "(0001)", "contact": "MnZn3", "contact_structure": "relaxed from COD 1522570", "contact_space_group": "Pm-3m", "spin": "parallel moments", "terminating_element": null, "segregated_element": null, "method": "Periodic cells of alternating semiconductor and contact, each with two interfaces and its own orientation of the contact, which takes the strain. The learned potential PET-MAD chose each cell's endings and arrangement. Our DFT code then relaxed all but the semiconductor's middle in r²SCAN (PAW, 480 eV). A barrier joins r²SCAN's Fermi level to the bulk's HSE06 band edges through the electrostatic potential in that middle, with spin–orbit coupling in the valence edge. It is the named face's, and the interface energy is the mean of that face's and the opposite one's. The interface energy is against the bulk semiconductor and the strained contact, whose strain energy is the learned potential's, at the chemical potentials given, which are in the middle of any range that is left free, and against the pure element for any added atoms. That with no reservoir has each cell at the potentials that favour it least, of those that the two crystals allow. A relaxation has settled once its forces are under 0.12 eV/Å and the next step promises under 0.03 eV, or once they are under 0.35 eV/Å and two steps have gained under 0.03 eV.", "check_against_measurements": {"summary": "This method failed its comparison with measurements on such contacts. Against published electron barriers of 13 contacts on GaN and AlN, it was 1.16 eV off (root mean square), though studies of n-type and p-type layers differ by more than that among themselves. Within one study, the difference between two contacts was 1.00 eV off, which is worse than the 0.42 eV of predicting none. AlGaN₂, BN, most compounds and interface energies are unchecked. That comparison came before the search was made to favour stoichiometric faces, and a rerun of most of its cases was still worse than predicting none. The calculated gaps of GaN and AlN are 3.15 and 5.61 eV, against a measured 3.43 (Liu et al., MRS Proceedings) and 6.02 (Physical Review B 82, 075208, 2010). So these values are this method's, and aren't known to be a real contact's.", "properties": {}}, "notes": ["with one cell, the barrier is that of the arrangement found, and another search could give a different one", "on this polar face the barrier is rough, as the potential's slope in the semiconductor's middle is followed in a straight line to the face", "manganese's chemical potential is against its body-centred cubic crystal with parallel spins, and not the real α-Mn", "every interface is clean and at 0 K; the search lets the outer 3 to 4 Å of each crystal mix, which for a reactive metal can take up most or all of the contact, as that may be only 11 Å thick", "the search is short and can miss the lowest arrangement, and the barriers have no image lowering or band bending", "the k-mesh is shifted to leave out the zone's centre, so states at a band's very edge aren't sampled; a negative barrier means that the Fermi level lies in the band, and its size is rough", "VASP supplied the band edges' small steps from the k-mesh to the true extrema, and the spin–orbit shift", "in choosing the cells, any more or less N than a stoichiometric face has was priced at whichever end of the semiconductor's range of chemical potentials favours it least", "the learned potential has no spin; in r²SCAN the moments were set parallel and no other order was tried, though the real crystal may be antiferromagnetic or nonmagnetic", "the search could add or remove outer atoms, so the element that meets the contact needn't be the one that usually ends this face"], "caution": "Some of these results are doubtful; see the notes after them.", "electron_barrier_eV": 2.51, "hole_barrier_eV": 3.1, "hse06_band_gap_eV": 5.61, "interface_energy_J_per_m2": 2.55, "interface_energy_with_no_reservoir_J_per_m2": 2.96, "values_are": "means over the cells", "cells_without_a_result": 0, "barrier_standard_error_eV": 0.27, "barrier_standard_error_is": "from the 0.27 eV by which such a contact's cells usually scatter", "chemical_potentials_against_the_elements_eV": {"Al": -1.63, "N": -1.63, "Mn": -0.31, "Zn": -0.1}, "cells": [{"contact_face": "(111)", "contact_strains_percent": [-0.2, -0.2], "area_angstrom2": 25.1, "formula": "Al27Mn10N27Zn18", "electron_barrier_eV": 2.51, "hole_barrier_eV": 3.1, "interface_energy_J_per_m2": 2.55, "rough_electron_barrier_at_the_opposite_face_eV": 2.35, "k_mesh": [6, 6, 1], "largest_force_eV_per_angstrom": 0.696, "relaxation_settled": false, "thickest_mixed_layer_angstrom": 0.0, "contact_atoms": 28, "contact_atoms_over_3.6_angstrom_from_the_semiconductors": 20, "structure_from_the_learned_potential": {"lattice_angstrom": [[0.0, 5.38, 0.0], [-4.659, -2.69, 0.0], [0.965, -1.408, 37.582]], "species": ["Mn", "Zn", "Zn", "Zn", "Mn", "Zn", "Mn", "Zn", "N", "N", "N", "Al", "Al", "Al", "N", "N", "N", "Al", "Al", "Al", "N", "N", "N", "Al", "Al", "Al", "N", "N", "N", "Al", "Al", "Al", "N", "N", "N", "Al", "Al", "Al", "N", "N", "N", "Al", "Al", "Al", "N", "N", "N", "Al", "Al", "Al", "N", "N", "N", "Al", "Al", "Al", "N", "N", "N", "Al", "Al", "Al", "Mn", "Zn", "Zn", "Mn", "Zn", "Mn", "Zn", "Mn", "Zn", "Zn", "Mn", "Zn", "Zn", "Zn", "Mn", "Zn", "Zn", "Zn", "Mn", "Zn"], "cartesian_positions_angstrom": [[-4.03, 0.231, -14.728], [-4.076, 2.962, -14.6], [-1.859, 1.547, -14.197], [-1.767, 4.312, -14.322], [-4.354, -0.629, -12.877], [-4.658, 2.115, -12.241], [-2.782, 0.177, -12.146], [-2.058, 2.983, -12.107], [-3.076, 0.012, -10.276], [-0.006, 5.358, -10.264], [-1.572, 2.69, -10.196], [-4.662, -0.91, -9.718], [-1.536, 4.479, -9.632], [-3.115, 1.801, -9.635], [-4.652, -0.9, -7.805], [-1.555, -0.893, -7.753], [-3.113, 1.785, -7.754], [-1.548, 2.683, -7.18], [-0.001, 0.006, -7.167], [-3.114, -0.007, -7.163], [-3.11, -0.004, -5.271], [-0.001, 0.002, -5.274], [-1.552, 2.686, -5.282], [-0.003, 1.792, -4.673], [-1.554, 4.48, -4.68], [-3.107, 1.792, -4.68], [0.0, 1.793, -2.781], [-1.553, 4.483, -2.781], [-3.106, 1.793, -2.781], [-3.106, 0.0, -2.193], [0.0, 0.0, -2.193], [-1.553, 2.69, -2.193], [-3.106, 0.0, -0.294], [0.0, 0.0, -0.294], [-1.553, 2.69, -0.294], [0.0, 1.793, 0.294], [-1.553, 4.483, 0.294], [-3.106, 1.793, 0.294], [0.0, 1.793, 2.193], [-1.553, 4.483, 2.193], [-3.106, 1.793, 2.193], [-3.106, 0.0, 2.781], [0.0, 0.0, 2.781], [-1.553, 2.69, 2.781], [-3.105, 0.002, 4.69], [0.003, -0.001, 4.69], [-1.553, 2.687, 4.688], [0.0, 1.793, 5.261], [-1.552, 4.482, 5.256], [-3.104, 1.794, 5.27], [-1.55, -0.898, 7.163], [-4.66, -0.891, 7.173], [-3.103, 1.793, 7.2], [-0.013, 0.008, 7.737], [-1.543, 2.703, 7.751], [-3.099, -0.016, 7.737], [-0.015, 0.019, 9.651], [-1.549, 2.707, 9.684], [-3.095, -0.026, 9.665], [-3.124, 1.776, 10.145], [0.003, 1.816, 10.291], [-1.542, 4.495, 10.368], [-3.172, -0.328, 12.792], [-3.047, 2.236, 12.642], [-0.812, 0.678, 12.601], [-0.541, 3.474, 12.844], [-2.437, -2.124, 14.71], [-4.71, 1.639, 14.596], [-0.212, 1.701, 14.737], [-2.698, 0.481, 14.598], [-1.647, -0.803, 16.695], [-4.053, -2.278, 16.78], [-4.021, 0.457, 16.699], [-1.718, 1.758, 16.79], [-3.265, 1.782, 18.864], [-0.919, 3.157, 18.845], [-0.896, 0.485, 18.891], [-3.239, -0.888, 18.832], [-4.851, -0.897, 21.028], [-2.415, 0.443, 20.918], [-2.54, 3.193, 20.988], [-4.844, 1.817, 20.986]]}, "structure_relaxed_in_r2scan": {"lattice_angstrom": [[0.0, 5.38, 0.0], [-4.659, -2.69, 0.0], [0.61, -1.099, 38.426]], "species": ["Mn", "Zn", "Zn", "Zn", "Mn", "Zn", "Mn", "Zn", "N", "N", "N", "Al", "Al", "Al", "N", "N", "N", "Al", "Al", "Al", "N", "N", "N", "Al", "Al", "Al", "N", "N", "N", "Al", "Al", "Al", "N", "N", "N", "Al", "Al", "Al", "N", "N", "N", "Al", "Al", "Al", "N", "N", "N", "Al", "Al", "Al", "N", "N", "N", "Al", "Al", "Al", "N", "N", "N", "Al", "Al", "Al", "Mn", "Zn", "Zn", "Mn", "Zn", "Mn", "Zn", "Mn", "Zn", "Zn", "Mn", "Zn", "Zn", "Zn", "Mn", "Zn", "Zn", "Zn", "Mn", "Zn"], "cartesian_positions_angstrom": [[-3.857, 0.642, -14.406], [-3.804, 3.286, -14.534], [-1.505, 1.868, -14.474], [-1.577, 4.646, -14.389], [-4.498, -0.813, -12.4], [-4.491, 1.968, -12.302], [-2.23, 0.539, -12.094], [-2.095, 3.206, -12.286], [-3.102, 0.004, -10.25], [-0.022, 5.383, -10.268], [-1.566, 2.672, -10.265], [-4.662, -0.895, -9.66], [-1.558, 4.466, -9.672], [-3.129, 1.8, -9.668], [-4.674, -0.914, -7.77], [-1.563, -0.896, -7.766], [-3.105, 1.797, -7.764], [-1.555, 2.692, -7.17], [-0.006, -0.011, -7.168], [-3.122, -0.003, -7.184], [-3.114, -0.0, -5.284], [-0.002, -0.009, -5.271], [-1.555, 2.693, -5.272], [-0.004, 1.788, -4.681], [-1.562, 4.486, -4.679], [-3.105, 1.79, -4.679], [0.0, 1.793, -2.781], [-1.553, 4.483, -2.781], [-3.106, 1.793, -2.781], [-3.106, 0.0, -2.193], [0.0, 0.0, -2.193], [-1.553, 2.69, -2.193], [-3.106, 0.0, -0.294], [0.0, 0.0, -0.294], [-1.553, 2.69, -0.294], [0.0, 1.793, 0.294], [-1.553, 4.483, 0.294], [-3.106, 1.793, 0.294], [0.0, 1.793, 2.193], [-1.553, 4.483, 2.193], [-3.106, 1.793, 2.193], [-3.106, 0.0, 2.781], [0.0, 0.0, 2.781], [-1.553, 2.69, 2.781], [-3.111, -0.005, 4.683], [0.003, -0.007, 4.682], [-1.553, 2.692, 4.684], [-0.003, 1.786, 5.269], [-1.554, 4.484, 5.27], [-3.104, 1.788, 5.27], [-1.551, -0.906, 7.172], [-4.659, -0.898, 7.17], [-3.114, 1.782, 7.175], [-0.003, -0.0, 7.757], [-1.557, 2.679, 7.755], [-3.104, -0.011, 7.757], [-0.007, 0.003, 9.658], [-1.562, 2.674, 9.656], [-3.106, -0.01, 9.664], [-3.12, 1.787, 10.276], [-0.012, 1.797, 10.285], [-1.553, 4.471, 10.279], [-3.087, -0.557, 12.648], [-3.138, 2.109, 12.855], [-0.761, 0.764, 12.789], [-0.838, 3.417, 12.742], [-2.291, -1.836, 15.035], [-4.613, 2.175, 15.039], [0.068, 2.214, 15.028], [-2.281, 0.853, 15.064], [-1.548, -0.564, 17.257], [-3.893, -1.942, 17.246], [-3.9, 0.739, 17.365], [-1.578, 2.121, 17.28], [-3.138, 2.062, 19.561], [-0.81, 3.417, 19.521], [-0.805, 0.732, 19.503], [-3.117, -0.653, 19.485], [-4.667, -0.642, 21.744], [-2.37, 0.678, 21.749], [-2.344, 3.378, 21.72], [-4.703, 2.028, 21.748]]}}], "notes_on_the_results": {"notes": ["the relaxation of cell 1 stopped before it had settled, so those values aren't a fully relaxed interface's", "the search could add or remove atoms at the chemical potentials given, as if from a reservoir, and the interface energy includes what that gained; had the two crystals been their only source, with pure elements left over, the same cells would give 2.96 J/m², or less if those elements reacted in turn"]}, "run_times": ["structure search with the learned potential PET-MAD, 2 runs (82 to 131 atoms): 629 to 689 s each on 16 vCPUs (AMD EPYC).", "r²SCAN relaxation in our DFT code (82 atoms): 4,220 s on 16 vCPUs (Intel Xeon).", "r²SCAN single point in our DFT code (82 atoms): 936 s on 16 vCPUs (Intel Xeon)."]}